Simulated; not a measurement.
{"material": "amorphous SiO₂/largely crystalline HfO₂ with an oxide layer of 50% Ba and 50% Yb", "family": "dipole layers between amorphous silica and largely crystalline hafnia", "design": {"dopant": "Ba", "codopant": "Yb", "share": 50}, "added_cations_1e14_per_cm2": {"Ba": 3.63, "Yb": 3.63}, "method": "Learned potentials made this structure. NEP89 quenched the two films, and PET-MAD relaxed them, and then, with every mass set to 25 u, melted the middle of the stack at 5000 K, held it at 3200 K for 4.5 ps, cooled it to 1400 K in 9 ps and then to 100 K, and relaxed it. r²SCAN in VASP at 420 eV (PAW, Γ point, dipole correction) then relaxed it for up to 12 steps, towards 0.12 eV/Å. Atoms tagged 0 stayed where the potentials put them, and those tagged 2 moved as one body. A threshold shift is the vacuum step of a blank, which is the same stack with a layer of HfO₂, less this stack's. The learned potential is poor for open 4f shells, so it melted Lu in place of Yb, and only the DFT relaxation tells the two apart. There Yb is trivalent, with its 4f electrons held in the core, so their levels are left out of the gap. Our DFT code has no PAW file of Eu, Gd or Yb with 4f in the core, so VASP calculated these cells. The undoped ones are our DFT code's.", "check_against_measurements": "This method missed its check: for six elements, differences between mean shifts were 0.32 V off, where 0.25 was allowed and predicting no change gives 0.44. That supports a large change's direction, and not its size. The other quantities are unchecked. No measured shift was compared for Ba. No measured shift was compared for Yb.", "limits": "There is no silicon channel, gate metal or fixed charge, and the layer was put at the interface by hand. The potentials have no explicit long-range electrostatics. PET-MAD's energies favour large dipoles more than r²SCAN's do, so it probably exaggerates differences between layers. The slab's free faces can set its gap. The melt's height is fixed by an assumed volume for each oxide, which the added thickness mostly repeats.", "note": "This is one small glass. Its step scatters from glass to glass by 0.6 to 1.2 V, depending on the layer, so only the mean of many is a prediction. A state's shares are of its weight inside VASP's PAW spheres, and another division would give other shares.", "zero_of_the_shifts": "The blank only adds HfO₂ to HfO₂, which should shift nothing, yet its vacuum step lies 0.26 ± 0.05 V from that of the stack with no layer, for an unknown cause. So the zero of these shifts is unsure by about that much, and those from the blank were mostly more negative than the measured ones.", "threshold_shift_of_all_cells_V": {"mean": -0.922, "standard_error": 0.08, "cells": 127, "mean_from_the_stack_with_no_layer": -0.654}, "r2SCAN": {"vacuum_step_hafnia_less_silica_eV": -0.361, "slab_gap_eV": 4.143, "highest_filled_state_shares": {"O": 0.94, "Si": 0.0, "Hf": 0.06, "Ba": 0.0, "Yb": 0.0}, "lowest_empty_state_shares": {"O": 0.36, "Si": 0.14, "Hf": 0.1, "Ba": 0.01, "Yb": 0.39}, "threshold_shift_V": -1.567, "largest_force_left_eV_per_angstrom": 0.218, "dopants": {"Ba": {"effective_coordination_number": 5.04, "oxygen_bond_angstrom": 2.731, "share_of_its_oxygens_on_Si": 0.32, "share_of_its_oxygens_on_Hf": 0.82}, "Yb": {"effective_coordination_number": 4.72, "oxygen_bond_angstrom": 2.167, "share_of_its_oxygens_on_Si": 0.71, "share_of_its_oxygens_on_Hf": 0.43}}, "Si_O_Si_bridges": 41, "oxygens_on_one_Si": 14, "O_O_bonds": 0}, "structure_from_the_learned_potentials": {"cell_angstrom": [10.5, 10.5, 29.0], "elements": "O O O O Si O O Si Si Si O O Si O O O O Si Si O O O O O Si Si O Si O O O O O Si Si Si O Si Si Si Si O O O O O O Si O O O O O O O O O O Si Si Si O O Si O O Si O O O Si O O O O O Hf O O Hf O O O O Hf O O O O O O O Hf O Hf O Hf O O Hf O O Hf Hf Hf Hf O Hf Hf O O Hf O O Hf O O O O O O Hf Hf O Hf O O O O O Hf Hf Hf O O Hf O Hf O O Hf O O O Ba O O Yb O O O O Yb Ba O Yb O O Ba Ba O Yb", "tags": "101101000001100010010001011001010111111110001101100101011110111010010001211112222122122111112211122211121112211212122121211121121212222212211222111111111111111111", "positions_angstrom": [[1.559, 6.128, 10.452], [8.428, 9.501, 7.225], [1.249, 2.824, 9.336], [8.008, 8.178, 12.146], [6.46, 1.243, 5.748], [7.898, 3.725, 10.493], [7.334, 5.438, 5.465], [0.918, 10.482, 6.263], [5.293, 10.36, 7.993], [8.407, 6.592, 5.924], [3.147, 2.494, 5.831], [6.015, 2.846, 12.204], [7.073, 7.7, 10.896], [2.041, 4.934, 5.802], [6.105, 4.55, 7.715], [6.341, 0.931, 7.341], [2.185, 9.384, 9.809], [0.314, 2.493, 8.075], [7.405, 8.448, 7.92], [10.004, 10.395, 9.498], [0.814, 1.424, 6.985], [8.409, 8.034, 5.093], [5.873, 8.886, 7.532], [4.594, 5.238, 9.878], [0.693, 5.272, 6.669], [3.296, 10.464, 10.438], [4.705, 10.372, 9.576], [3.574, 0.929, 5.877], [9.287, 2.164, 8.468], [5.5, 2.821, 9.568], [3.861, 0.274, 7.352], [10.259, 1.62, 13.974], [2.281, 0.068, 5.364], [0.647, 9.335, 9.062], [9.033, 8.013, 13.41], [8.664, 5.122, 10.758], [3.496, 9.536, 14.379], [0.422, 6.367, 9.332], [9.152, 1.27, 9.861], [6.629, 7.009, 15.032], [0.083, 0.037, 14.051], [7.872, 6.982, 7.416], [10.147, 10.115, 5.314], [5.003, 0.852, 5.078], [5.487, 7.905, 11.223], [0.001, 7.929, 9.462], [0.218, 3.897, 7.334], [6.679, 2.689, 10.721], [0.51, 10.12, 15.555], [9.927, 5.966, 5.898], [1.153, 6.205, 7.897], [7.404, 6.154, 10.695], [7.592, 0.254, 5.088], [1.323, 10.245, 13.029], [3.555, 4.084, 7.842], [7.602, 1.268, 10.427], [3.715, 10.042, 11.991], [6.058, 8.568, 14.862], [1.176, 2.334, 10.881], [6.264, 4.364, 6.083], [2.877, 0.109, 13.363], [10.146, 1.781, 11.051], [9.621, 5.444, 9.456], [4.898, 4.13, 8.756], [5.759, 6.198, 13.852], [6.743, 2.852, 5.634], [3.355, 4.049, 6.216], [2.465, 1.3, 10.787], [0.94, 9.397, 7.466], [4.732, 4.597, 5.528], [8.635, 9.6, 5.616], [7.457, 8.529, 9.538], [4.658, 9.577, 22.106], [2.988, 3.667, 17.579], [3.012, 1.622, 13.952], [3.864, 0.809, 20.247], [0.904, 4.153, 17.271], [7.427, 0.83, 23.866], [2.13, 9.575, 21.9], [0.887, 2.577, 23.488], [7.427, 7.833, 23.878], [3.549, 4.425, 20.327], [7.427, 4.326, 23.872], [4.984, 4.331, 23.914], [10.308, 0.857, 17.021], [4.984, 7.825, 23.917], [4.663, 2.579, 22.101], [8.895, 7.775, 20.189], [9.538, 0.831, 20.266], [1.637, 1.93, 19.203], [10.003, 2.726, 18.022], [3.231, 0.077, 17.157], [6.132, 2.578, 23.495], [9.906, 9.576, 22.109], [4.143, 5.639, 16.671], [1.484, 9.703, 18.878], [2.607, 6.112, 19.526], [4.985, 0.83, 23.917], [7.378, 6.086, 21.917], [6.131, 9.577, 23.498], [5.213, 9.237, 18.168], [3.554, 7.904, 20.152], [3.424, 2.678, 19.415], [0.882, 6.078, 23.491], [10.489, 2.675, 19.992], [10.324, 9.33, 19.814], [4.451, 5.978, 18.526], [3.544, 7.827, 22.386], [6.127, 6.078, 23.498], [9.044, 4.226, 20.304], [4.871, 2.155, 18.111], [8.791, 7.829, 22.399], [1.004, 4.59, 19.534], [7.377, 9.579, 21.913], [4.587, 9.374, 16.215], [4.661, 6.079, 22.098], [10.24, 4.331, 23.919], [2.111, 5.95, 17.47], [2.18, 7.831, 23.864], [5.341, 0.762, 15.745], [9.907, 6.081, 22.105], [9.889, 5.966, 19.621], [3.829, 2.031, 16.376], [8.57, 1.15, 16.335], [3.547, 4.329, 22.383], [0.46, 4.474, 15.338], [2.61, 4.562, 13.861], [2.134, 2.58, 21.9], [4.65, 3.802, 15.471], [2.181, 4.324, 23.857], [3.407, 9.74, 19.152], [3.549, 0.828, 22.383], [8.795, 4.33, 22.398], [10.24, 0.829, 23.917], [9.91, 2.581, 22.105], [0.886, 9.575, 23.49], [0.876, 7.327, 19.685], [8.798, 0.829, 22.395], [2.18, 0.825, 23.854], [1.529, 2.228, 16.162], [1.306, 3.011, 14.258], [2.131, 6.084, 21.904], [10.238, 7.826, 23.922], [7.383, 2.583, 21.911], [7.329, 1.141, 14.137], [9.874, 5.684, 17.713], [9.592, 5.199, 12.039], [3.596, 6.902, 10.369], [3.245, 6.672, 12.37], [6.222, 6.334, 16.426], [1.372, 3.359, 12.083], [0.019, 7.408, 13.415], [1.131, 5.719, 12.549], [6.242, 7.242, 19.627], [3.745, 7.459, 15.917], [4.649, 4.344, 13.419], [9.237, 9.653, 13.715], [9.505, 9.79, 18.078], [0.538, 7.541, 16.218], [7.082, 0.922, 18.466], [8.222, 7.238, 14.634], [4.585, 8.0, 13.236]]}, "structure_after_r2SCAN": {"cell_angstrom": [10.5, 10.5, 29.0], "elements": "O O O O Si O O Si Si Si O O Si O O O O Si Si O O O O O Si Si O Si O O O O O Si Si Si O Si Si Si Si O O O O O O Si O O O O O O O O O O Si Si Si O O Si O O Si O O O Si O O O O O Hf O O Hf O O O O Hf O O O O O O O Hf O Hf O Hf O O Hf O O Hf Hf Hf Hf O Hf Hf O O Hf O O Hf O O O O O O Hf Hf O Hf O O O O O Hf Hf Hf O O Hf O Hf O O Hf O O O Ba O O Yb O O O O Yb Ba O Yb O O Ba Ba O Yb", "tags": "101101000001100010010001011001010111111110001101100101011110111010010001211112222122122111112211122211121112211212122121211121121212222212211222111111111111111111", "positions_angstrom": [[1.667, 6.068, 10.427], [8.428, 9.501, 7.225], [1.266, 2.789, 9.329], [8.245, 8.145, 12.07], [6.46, 1.243, 5.748], [7.984, 3.666, 10.477], [7.334, 5.438, 5.465], [0.918, 10.482, 6.263], [5.293, 10.36, 7.993], [8.407, 6.592, 5.924], [3.147, 2.494, 5.831], [6.175, 2.708, 12.155], [7.192, 7.651, 10.916], [2.041, 4.934, 5.802], [6.105, 4.55, 7.715], [6.341, 0.931, 7.341], [2.251, 9.354, 9.77], [0.314, 2.493, 8.075], [7.405, 8.448, 7.92], [10.06, 10.37, 9.476], [0.814, 1.424, 6.985], [8.409, 8.034, 5.093], [5.873, 8.886, 7.532], [4.617, 5.25, 9.87], [0.693, 5.272, 6.669], [3.352, 10.433, 10.42], [4.756, 10.369, 9.557], [3.574, 0.929, 5.877], [9.287, 2.164, 8.468], [5.532, 2.82, 9.554], [3.861, 0.274, 7.352], [10.591, 1.531, 13.929], [2.281, 0.068, 5.364], [0.695, 9.3, 9.066], [9.291, 7.951, 13.315], [8.757, 5.062, 10.763], [3.81, 9.498, 14.348], [0.491, 6.336, 9.361], [9.193, 1.225, 9.831], [6.958, 6.884, 14.918], [0.374, -0.06, 14.009], [7.872, 6.982, 7.416], [10.147, 10.115, 5.314], [5.003, 0.852, 5.078], [5.621, 7.821, 11.316], [0.067, 7.898, 9.504], [0.218, 3.897, 7.334], [6.764, 2.619, 10.644], [0.882, 10.03, 15.488], [9.927, 5.966, 5.898], [1.153, 6.205, 7.897], [7.502, 6.096, 10.707], [7.592, 0.254, 5.088], [1.588, 10.124, 12.976], [3.555, 4.084, 7.842], [7.634, 1.194, 10.341], [3.879, 9.978, 11.906], [6.406, 8.446, 14.769], [1.208, 2.277, 10.866], [6.264, 4.364, 6.083], [3.139, 0.013, 13.305], [10.169, 1.737, 11.043], [9.697, 5.399, 9.456], [4.898, 4.13, 8.756], [6.048, 6.06, 13.774], [6.743, 2.852, 5.634], [3.355, 4.049, 6.216], [2.499, 1.251, 10.766], [0.94, 9.397, 7.466], [4.732, 4.597, 5.528], [8.635, 9.6, 5.616], [7.48, 8.49, 9.534], [5.217, 9.459, 21.927], [3.421, 3.559, 17.477], [3.314, 1.539, 13.823], [4.358, 0.691, 20.085], [1.341, 4.066, 17.128], [7.986, 0.713, 23.686], [2.688, 9.457, 21.721], [1.446, 2.459, 23.309], [7.986, 7.715, 23.698], [4.066, 4.318, 20.163], [7.986, 4.208, 23.693], [5.543, 4.213, 23.735], [10.741, 0.744, 16.969], [5.542, 7.707, 23.738], [5.221, 2.461, 21.922], [9.41, 7.648, 20.042], [10.037, 0.717, 20.094], [2.093, 1.814, 19.057], [10.465, 2.644, 17.886], [3.676, 0.001, 17.074], [6.691, 2.46, 23.315], [10.464, 9.459, 21.93], [4.537, 5.511, 16.514], [1.956, 9.618, 18.741], [3.086, 5.989, 19.379], [5.544, 0.712, 23.738], [7.937, 5.968, 21.738], [6.69, 9.459, 23.319], [5.636, 9.095, 18.021], [4.052, 7.77, 20.009], [3.873, 2.564, 19.298], [1.441, 5.96, 23.311], [10.957, 2.569, 19.825], [10.811, 9.195, 19.664], [4.87, 5.884, 18.35], [4.103, 7.71, 22.206], [6.685, 5.96, 23.319], [9.555, 4.121, 20.15], [5.324, 2.068, 17.984], [9.35, 7.711, 22.22], [1.495, 4.486, 19.382], [7.936, 9.461, 21.734], [4.999, 9.312, 16.097], [5.22, 5.962, 21.919], [10.798, 4.213, 23.74], [2.554, 5.838, 17.296], [2.739, 7.713, 23.685], [5.737, 0.653, 15.614], [10.466, 5.963, 21.926], [10.387, 5.858, 19.488], [4.247, 1.927, 16.304], [8.992, 1.025, 16.309], [4.106, 4.211, 22.203], [0.886, 4.425, 15.188], [2.977, 4.399, 13.65], [2.693, 2.462, 21.721], [5.044, 3.664, 15.371], [2.739, 4.207, 23.678], [3.868, 9.606, 19.048], [4.108, 0.71, 22.204], [9.354, 4.212, 22.218], [10.799, 0.711, 23.738], [10.468, 2.463, 21.926], [1.444, 9.457, 23.31], [1.375, 7.222, 19.498], [9.356, 0.711, 22.215], [2.739, 0.708, 23.674], [1.928, 2.158, 16.067], [1.673, 2.899, 14.16], [2.69, 5.966, 21.725], [10.797, 7.708, 23.742], [7.941, 2.466, 21.732], [7.763, 1.198, 14.097], [10.328, 5.558, 17.591], [9.713, 5.134, 12.026], [3.68, 6.959, 10.398], [3.28, 6.712, 12.364], [6.609, 6.192, 16.323], [1.428, 3.304, 12.057], [0.281, 7.358, 13.285], [1.312, 5.613, 12.528], [6.735, 7.046, 19.424], [4.162, 7.314, 15.666], [4.997, 4.173, 13.336], [9.511, 9.577, 13.692], [9.962, 9.624, 17.958], [0.905, 7.434, 16.105], [7.498, 0.786, 18.414], [8.537, 7.092, 14.515], [4.711, 7.801, 13.351]]}, "run_times": ["melt and quench of 2 cells with the learned potential PET-MAD, 64 runs (162 atoms): 2,030 to 5,521 s each on 4 vCPUs (AMD EPYC, Intel Xeon).", "r²SCAN relaxation in VASP, 128 runs (162 atoms): 865 to 6,816 s each on 16 vCPUs (AMD EPYC, Intel Xeon).", "HSE06 single point in VASP, 4 runs (162 atoms): 1,138 to 2,024 s each on 16 vCPUs (AMD EPYC, Intel Xeon)."]}